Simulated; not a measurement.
{"formula": "V2O5", "space_group": "C2/m", "property": "point defect", "of": {"defect": "S on O's site", "site": ["O", "4i", 0.1467, 0, 0.4811]}, "method": {"name": "DD-RSH-CAM supercell at one k-point, with the atoms held where r²SCAN+rVV10 left them after a search in PBEsol, and corrected for its size", "program": "VASP 6.6.1, with our DFT code for the band gap and the permittivities, and pydefect 0.10.1 for the correction", "known_error": "This sort of defect wasn't checked systematically, but donors' levels deeper than 0.1 eV were 0.4 eV from measured ones on average, and anion vacancies' 0.2 eV."}, "notes": ["Charges from +4 to −2 were calculated, in a supercell of 70 atoms whose images lie 10.4 Å apart. There, at one mean-value k-point, away from Γ, VASP relaxed 23 defect structures with PBEsol, and then, with r²SCAN+rVV10, the best at each charge that the defect held. A relaxation stops, often at its first step in the second functional, once it is predicted to gain under 4 meV more in the first or 8 meV in the second, and that gain is counted. One that runs out of steps may have up to 50 meV left. The size correction (after Kumagai and Oba) uses a static permittivity of 5 to 25 by axis. Of three sites it is on the one that is lowest at a charge of 0, by 0.72 and 0.86 eV in PBEsol. Its other charges were started only there, and on another site its levels may differ.", "VASP then ran DD-RSH-CAM on six of the defect's structures and on the perfect cell, with the atoms held. Those are the states that were stable in r²SCAN or might become so, and the hybrid hasn't tested any other charge. The valence-band top is the perfect cell's highest level, moved by r²SCAN's step from its k-point to the true top, and the gap of 4.3 eV is DD-RSH-CAM's by our DFT code. DD-RSH-CAM's share of exact exchange falls from 100% at short range to 19% at long range, which is the inverse of the crystal's electronic permittivity, and is half way between at 0.4 Å. Where a band edge is made of d levels whose shell isn't full, DD-RSH-CAM's gap can be far too wide: by 1 to 3 eV in the monoxides from MnO to NiO (Liu et al., 2020, J. Phys.: Condens. Matter 32, 015502). In our tests it is 0.7 eV too wide in TiO₂, whose shell is empty, and in LiCoO₂, whose cobalt has no moment, it is 6.5 eV where HSE06 gives 4.2.", "No charge more positive than +4 was calculated, though it may reach one, so a level may be missing. An electron that might trap itself beside it wasn't sought. Only the nearest neighbours are listed, so longer bonds may be left out.", "The remaining notes are on the crystal's structure and ground state.", "The gap in r²SCAN+rVV10 is typically 20 to 30% too narrow, by our tests."], "caution": "Some of these results are doubtful; see the notes after them.", "structure": {"cell": {"a": 11.509, "b": 3.539, "c": 4.241, "beta": 90.38}, "sites": [["V", "4i", 0.1483, 0, 0.1091], ["O", "2a", 0, 0, 0], ["O", "4i", 0.1467, 0, 0.4811], ["O", "4i", 0.3186, 0, 0.9988]], "relaxed_in": "r²SCAN+rVV10", "starting_structure": "a calculated one from the Materials Project"}, "values": {"host_band_gap_eV": 4.31, "stable_charges": [4, 0], "further_charges_may_be_stable": true, "transition_levels": [{"charges": "+4/0", "above_valence_band_eV": 3.04, "below_conduction_band_eV": 1.27}]}, "ground_state": {"method": "r²SCAN+rVV10", "program": "our DFT code", "energy_above_hull_meV_per_atom": 15, "magnetic_order": "none"}, "notes_on_the_results": {"notes": ["As the Fermi level rises through the gap, the defect's charge goes from +4 to 0. (+4/0) lies 3.04 eV above the valence-band top and 1.27 eV below the conduction-band bottom. It takes more than one electron at once (negative U), and there the charge +3 lies 0.39 eV higher, +2 lies 0.15 eV higher and +1 lies 0.32 eV higher. No negative state was found to be stable in the gap.", "Counting from the valence-band top, the study from r²SCAN+rVV10's energies, in HSE06's gap of 3.1 eV, has (+4/+2) at 2.28 eV; (+2/0) at 2.38 eV. That puts (+4/+2) 0.86 eV and (+2/0) 0.76 eV below HSE06's conduction-band bottom.", "At a charge of 0, it has 1 V at 1.99 Å, where O had 1 V at 1.58 Å. At a charge of +4, it has 2 O at 1.55 to 1.63 Å, where O had 1 V at 1.58 Å (of which 1 V is now 3.09 Å away), and lies 1.8 Å off the site, and one V atom has moved 1.1 Å away from the defect's site.", "At a charge of +1, DD-RSH-CAM leaves a force of 4.9 eV/Å, net of any in the perfect cell, on an atom of a localised state that misses being stable by 0.32 eV, so that state might gain up to some tenths of an eV by relaxing.", "The remaining notes are on the crystal's structure and ground state.", "The crystal's relaxation began in space group P-1 with 14 atoms in the primitive cell, and ended within 0.03 Å of the higher symmetry of space group C2/m.", "The crystal lies 15 meV per atom above another structure of this formula, one from our own calculations in space group P4/n."]}, "run_times": {"this_property": ["Our DFT code, r²SCAN DFPT permittivity and Born charges with their ground state (7 atoms, 200 k-points, further k-points of its own for the field's response): 8 s on 16 vCPUs (AMD EPYC).", "Our DFT code, RPA@r²SCAN dielectric matrix at one q-point with its ground state (7 atoms, 6 k-points, 775 empty bands, 150 eV screening cutoff): 9 s on 4 vCPUs (AMD EPYC).", "Our DFT code, DD-RSH-CAM single point (7 atoms, 120 k-points): 36 s on 16 vCPUs (AMD EPYC).", "Our DFT code, DD-RSH-CAM's screened stand-in single point with band energies (7 atoms, 120 k-points, bands at 3 k-points): 41 s on 16 vCPUs (AMD EPYC).", "Our DFT code, r²SCAN single point, 2 runs (7 atoms): 4 s (120 k-points) and 8 s (480 k-points) on 4 vCPUs (AMD EPYC).", "Our DFT code, r²SCAN single point with band energies, 3 runs (7 atoms): from 4 s (192 k-points, bands at 4 k-points) to 7 s (120 k-points, bands at 165 k-points) on 4 vCPUs, summing to 16 s.", "Our DFT code, HSE06 single point with band energies (7 atoms, 120 k-points, bands at 3 k-points): 30 s on 16 vCPUs (AMD EPYC).", "Our DFT code, r²SCAN DFPT Γ-point phonons, permittivity and Born charges with their ground state (7 atoms, 200 k-points, further k-points of its own for the field's response): 40 s on 4 vCPUs (Intel Xeon 6975P-C).", "pydefect, finite-size charge corrections, 33 runs: 1 to 4 s each on 4 vCPUs (AMD EPYC), summing to 83 s.", "Its runs, timed or not, include those on the perfect crystal, and the semilocal search for the defect's structures."]}}